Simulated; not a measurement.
{"property": "binding energies and charge levels of a defect pair", "host": "wurtzite GaN", "formula": "GaN", "space_group": "P6_3mc", "defect": "In on a site of Ga next to O on a site of N", "symbol": "In_Ga–O_N", "method": "The defects' values and the gaps are calculated by DFT, and not measured. The main ones are the hybrid HSE06's, with r²SCAN's beside them where those were obtained. The program is the DFT code, a plane-wave PAW code, at 420 eV, with one mean-value k-point in each supercell. In every functional the cell is held at r²SCAN's lattice, and the host's sites and the distances between them are r²SCAN's. At each charge r²SCAN relaxed many starts in the small cell (sites, bonds made or broken, spins and random moves), and the best of those in the main cell. HSE06 then relaxed the best few at the charges that might be stable, with further starts where a carrier might settle on one atom. Charged cells have Kumagai and Oba's correction (Phys. Rev. B 89, 195205), by our own code, with the static permittivity. Band edges are the perfect crystal's in the same functional, a hybrid's from a coarse mesh plus r²SCAN's change to a fine one, and they aren't shifted to the measured gap. As a check of the size, r²SCAN's lowest structures were relaxed again in the large cell. There is no spin–orbit coupling, dispersion term or vibrational energy. Each run's spin is collinear and fixed. Open shells with no net spin were tried only on dangling bonds in a covalent crystal, or where some moments had turned over by themselves. Holes on separate anions were mostly tried only with parallel spins, so their net spin is undecided.", "known_error": "Against 60 measured levels of pairs, most of them in Si and none a deep one in an oxide, this method's HSE06 missed by 0.09 eV on average and by at most 0.42, so close levels or spins may be in the wrong order, and 14 of the 60 came out metastable or at or beyond a band's edge. Against 18 measured binding energies HSE06 missed by 0.21 eV on average and by at most 0.74, nearly always binding too strongly. Other functionals' values weren't checked against measurements. Levels in wide-gap oxides and nitrides are probably less sure, since they move with the share of exact exchange. The large cell moved about 95% of r²SCAN's levels and bindings by 0.09 eV or less, though it tends to move a layered host's further. Searching 61 defects again, with three times the random moves, found a lower state in HSE06 for 5 of them, by 0.2 to 0.5 eV, and at 7 of 183 stable charges.", "definitions": "The two parts are nearest neighbours of their kinds of site, and an interstitial lies beside its partner or on an atom beside it. A binding energy is the separate parts' energy less the pair's, so it's positive where they attract. At a fixed charge the parts share it in the cheapest way that their counted states allow, which may leave a hole (h⁺) or an electron (e⁻) to the crystal. At a given Fermi level each has its own stable charge, and electrons come and go at that level. A neutral defect is the lowest of its neutral state and its charged ones with their carriers given to the crystal, at the band's edge or self-trapped. Each charge has the lowest sites, shape and spin that were found for it, so a level may join states on unlike sites. Levels are thermodynamic. Stable charges, structures and unlabelled values are HSE06's. A level at or just beyond an edge is of a localised state, and may lie inside the real gap, above all where HSE06's is too narrow. Another functional's values are for the same charges, from its own valence band, and may lie outside its own gap. They're left out where no such state was obtained in it, or its lowest isn't counted. A state isn't counted if a carrier has over 30% of its weight spread on the far half of the atoms, so shallow, hydrogen-like levels are missing, and such a donor or acceptor shows as charged across the gap. Nor is one in which the host breaks down at an extreme charge, by joining its anions with more holes than the parts bring or by further atoms leaving their sites, though most that have a milder charge's shape do count, as do most pairs with v_O at +2. Such states weren't searched in full. A state's energy is its cell's less the perfect cell's, with its electrons exchanged at the valence band's top and no reservoir for its atoms. Its nearest atoms are in Å from its middle. An atom's moment is the spin in its share of the cell, which can be a neighbour's dangling bond's. A small v is a vacancy.", "notes_with_values_in_HSE06_unless_they_name_another_method": [], "band_gap_eV": {"HSE06": 3.2, "r2SCAN": 2.35}, "binding_energies": {"at_fixed_charge": [{"reaction": "In_Ga(0) + O_N(+1) → In_Ga–O_N(+1)", "binding_eV": {"HSE06": 0.13, "r2SCAN": 0.14, "r2SCAN_in_the_large_cell": 0.14}}], "by_fermi_level_in_HSE06": [{"fermi_level": "the valence band's top", "reaction": "In_Ga(0) + O_N(+1) → In_Ga–O_N(+1)", "binding_eV": {"HSE06": 0.13}}, {"fermi_level": "mid-gap", "reaction": "In_Ga(0) + O_N(+1) → In_Ga–O_N(+1)", "binding_eV": {"HSE06": 0.13}}, {"fermi_level": "the conduction band's bottom", "reaction": "In_Ga(0) + O_N(+1) → In_Ga–O_N(+1)", "binding_eV": {"HSE06": 0.13}}], "between_neutral_defects_in_HSE06": {"binding_eV": {"HSE06": 0.13}, "with_their_carriers_in_the_crystal": ["In_Ga–O_N(+1)", "O_N(+1)"]}, "further_apart_in_r2SCAN": {"charge": 1, "about": "Some pairings beyond nearest neighbours, on the nearest pair's kinds of site, each relaxed once at its spin, with no search. A negative energy means that it's bound more strongly.", "pairings": [{"sites_apart_Å": 3.23, "energy_above_the_nearest_pair_eV": {"r2SCAN": 0.18}}, {"sites_apart_Å": 3.73, "energy_above_the_nearest_pair_eV": {"r2SCAN": 0.16}}, {"sites_apart_Å": 3.74, "energy_above_the_nearest_pair_eV": {"r2SCAN": 0.15}}, {"sites_apart_Å": 4.54, "energy_above_the_nearest_pair_eV": {"r2SCAN": 0.13}}]}}, "stable_charges_in_HSE06": [1], "charge_transition_levels": [], "parts_alone": {"In_Ga": {"stable_charges_in_HSE06": [0], "charge_transition_levels": []}, "O_N": {"stable_charges_in_HSE06": [1], "charge_transition_levels": []}}, "states": [{"method": "HSE06", "charge": 1, "stable_for_fermi_levels_eV": [0.0, 3.2], "net_spin_μB": 0, "structure": "One In lies on a 4-fold site of Ga, with 3 N at 2.08 to 2.09 Å and 1 O at 2.16 Å. One O lies on a 4-fold site of N, with 3 Ga at 2.00 to 2.02 Å and 1 In at 2.16 Å. Those two atoms are 2.16 Å apart.", "energy_eV": {"HSE06": -2001.626}, "of_which_Kumagai_Oba_correction_eV": 0.228, "nearest_atoms": ["In -0.89 0.51 0.35", "O 0.89 -0.51 -0.35", "Ga 2.45 0.52 0.37", "Ga 0.78 -2.38 0.36", "Ga 0.78 -0.45 -2.37", "N -2.55 -0.52 -0.35", "N -0.83 2.46 -0.35", "N -0.83 0.48 2.43"]}, {"method": "HSE06", "charge": -1, "stable_for_fermi_levels_eV": null, "net_spin_μB": 0, "structure": "One O lies 0.97 Å from a 4-fold site of N, with 3 Ga at 1.86 to 1.92 Å. One In lies on a 4-fold site of Ga, with 3 N at 2.19 to 2.20 Å and 1 O at 2.73 Å. Those two atoms are 2.73 Å apart.", "energy_eV": {"HSE06": -1994.429}, "of_which_Kumagai_Oba_correction_eV": 0.096}], "search": {"charges_tried": [-1, 0, 1, 2, 3], "r2SCAN_relaxations_in_the_small_cell": 261, "r2SCAN_relaxations_in_the_main_cell": 14, "HSE06_relaxations": 5}, "host_crystal": {"lattice": "relaxed in r²SCAN", "primitive_cell_Å": ["3.1830 0.0000 0.0000", "-1.5915 2.7566 0.0000", "0.0000 0.0000 5.1833"], "atoms_Å": ["Ga 0.0000 1.8377 0.0001", "Ga 1.5915 0.9189 2.5917", "N 0.0000 1.8377 1.9530", "N 1.5915 0.9189 4.5447"], "static_permittivity_in_r2SCAN_xx_yy_zz": [9.6, 9.6, 10.6], "supercells": {"small": {"atoms": 72, "nearest_image_Å": 9.9}, "main": {"atoms": 156, "nearest_image_Å": 12.6, "matrix": [[3, -1, 1], [-2, -3, 2], [1, -2, -2]], "k_point": [0.23, 0.27, 0.25]}, "large": {"atoms": 312, "nearest_image_Å": 16.4}}}, "run_times": ["search of many r²SCAN relaxations, four at a time, in the small cell, 8 runs (72 atoms): 592 to 3,165 s each on 16 vCPUs (AMD EPYC, Intel Xeon).", "r²SCAN relaxation, in the main cell, 20 runs: 48 to 221 s each on 8 vCPUs (AMD EPYC).", "HSE06 band edges, in the primitive cell (4 atoms): 11 s on 32 vCPUs (AMD EPYC).", "r²SCAN band edges, in the primitive cell, 2 runs (4 atoms): 6 to 9 s each on 32 vCPUs (AMD EPYC).", "HSE06 relaxation, in the main cell, 6 runs: 6 to 10 s each on one H100.", "r²SCAN relaxation, in the large cell: 58 s on 32 vCPUs (AMD EPYC).", "r²SCAN relaxation, in the large cell: 5 s on one H100."]}